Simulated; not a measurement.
{"material": "amorphous SiO₂/largely crystalline HfO₂ with an oxide layer of 75% Th and 25% Ba", "family": "dipole layers between amorphous silica and largely crystalline hafnia", "design": {"dopant": "Th", "codopant": "Ba", "share": 25}, "added_cations_1e14_per_cm2": {"Ba": 1.81, "Th": 5.44}, "method": "Learned potentials made this structure. NEP89 quenched the two films, and PET-MAD relaxed them, and then, with every mass set to 25 u, melted the middle of the stack at 5000 K, held it at 3200 K for 4.5 ps, cooled it to 1400 K in 9 ps and then to 100 K, and relaxed it. r²SCAN at 500 eV (PAW, Γ point, dipole correction) then relaxed it for up to 12 steps, towards 0.12 eV/Å. Atoms tagged 0 stayed where the potentials put them, and those tagged 2 moved as one body. The undoped stacks' and crystalline oxides' values were calculated beforehand in the DFT code, with the same PAW files. A threshold shift is the vacuum step of a blank, which is the same stack with a layer of HfO₂, less this stack's.", "check_against_measurements": "This method missed its check: for six elements, differences between mean shifts were 0.32 V off, where 0.25 was allowed and predicting no change gives 0.44. That supports a large change's direction, and not its size. The other quantities are unchecked. No measured shift was compared for Ba. No measured shift was compared for Th.", "limits": "There is no silicon channel, gate metal or fixed charge, and the layer was put at the interface by hand. The potentials have no explicit long-range electrostatics. PET-MAD's energies favour large dipoles more than r²SCAN's do, so it probably exaggerates differences between layers. The slab's free faces can set its gap. The melt's height is fixed by an assumed volume for each oxide, which the added thickness mostly repeats.", "note": "This is one small glass. Its step scatters from glass to glass by 0.6 to 1.2 V, depending on the layer, so only the mean of many is a prediction. A state's shares are as the DFT code divides it among the atoms, and another division would give other shares.", "zero_of_the_shifts": "The blank only adds HfO₂ to HfO₂, which should shift nothing, yet its vacuum step lies 0.26 ± 0.05 V from that of the stack with no layer, for an unknown cause. So the zero of these shifts is unsure by about that much, and those from the blank were mostly more negative than the measured ones.", "threshold_shift_of_all_cells_V": {"mean": -0.793, "standard_error": 0.072, "cells": 128, "mean_from_the_stack_with_no_layer": -0.529}, "r2SCAN": {"vacuum_step_hafnia_less_silica_eV": -0.877, "slab_gap_eV": 4.182, "highest_filled_state_shares": {"Si": 0.0, "O": 0.94, "Hf": 0.03, "Th": 0.03, "Ba": 0.01}, "lowest_empty_state_shares": {"Si": 0.0, "O": 0.41, "Hf": 0.55, "Th": 0.03, "Ba": 0.01}, "threshold_shift_V": -1.04, "largest_force_left_eV_per_angstrom": 0.226, "dopants": {"Ba": {"effective_coordination_number": 7.17, "oxygen_bond_angstrom": 2.79, "share_of_its_oxygens_on_Si": 0.32, "share_of_its_oxygens_on_Hf": 0.74}, "Th": {"effective_coordination_number": 5.48, "oxygen_bond_angstrom": 2.312, "share_of_its_oxygens_on_Si": 0.31, "share_of_its_oxygens_on_Hf": 0.62}}, "Si_O_Si_bridges": 44, "oxygens_on_one_Si": 8, "O_O_bonds": 0}, "structure_from_the_learned_potentials": {"cell_angstrom": [10.5, 10.5, 30.0], "elements": "Si Si O O Si O Si O O O O O Si O O O Si O O O O Si O O Si O O O O O Si O O O O O O Si O O Si O O O Si O O O O O O Si O Si O O O Si O Si Si O Si Si Si Si Si O Si O Si O O O O Hf O Hf O O Hf O O Hf Hf Hf O Hf Hf O Hf O O O O O O O O Hf Hf O O O Hf Hf O Hf O O O O O Hf O O Hf Hf O O O Hf O O O O O Hf O O O Hf Hf O O O O Hf Hf Hf O O O O Th O O O Th O O O O O Th O O Th O O Ba Ba Th O Th O", "tags": "1110110010101001010011110011100110001110111001110010000001111010000001102221222211111211211112222121222122122211211222111121112111222122112121211111111111111111111111", "positions_angstrom": [[9.289, 3.793, 11.736], [1.888, 1.149, 11.491], [2.31, 2.394, 12.476], [8.092, 8.083, 7.9], [0.191, 2.629, 9.316], [9.897, 4.177, 13.153], [3.524, 4.917, 7.926], [3.116, 3.634, 6.982], [2.763, 8.026, 13.029], [4.098, 6.416, 5.434], [4.278, 4.056, 12.121], [0.769, 2.7, 6.005], [0.182, 7.662, 11.281], [2.774, 8.664, 6.404], [2.64, 6.227, 7.567], [7.607, 1.744, 9.89], [5.498, 5.743, 6.066], [10.204, 3.769, 10.378], [1.29, 6.825, 5.478], [4.812, 10.078, 5.998], [3.728, 6.456, 11.198], [4.304, 4.994, 10.792], [3.427, 10.028, 14.447], [1.62, 8.285, 10.681], [6.309, 0.128, 6.192], [5.06, 5.32, 7.573], [6.25, 1.38, 12.468], [2.718, 4.166, 14.399], [3.437, 4.51, 9.503], [6.863, 2.955, 7.636], [2.055, 2.389, 6.961], [5.104, 1.654, 9.363], [1.007, 9.316, 14.723], [10.346, 6.828, 7.819], [1.585, 2.335, 8.519], [8.13, 5.674, 8.914], [3.218, 0.621, 10.772], [7.458, 1.26, 11.451], [4.494, 2.432, 14.315], [6.619, 6.899, 6.01], [2.194, 9.432, 13.606], [5.44, 9.638, 10.323], [9.565, 7.492, 10.159], [3.594, 10.123, 8.433], [2.75, 7.057, 6.173], [8.086, 4.913, 11.468], [5.829, 5.133, 10.305], [4.588, 0.838, 16.484], [6.418, 1.572, 5.433], [9.166, 7.465, 5.578], [7.828, 10.109, 11.406], [3.431, 10.082, 6.827], [10.021, 4.987, 6.068], [7.791, 7.989, 6.293], [2.642, 0.963, 6.463], [6.151, 4.342, 5.459], [6.517, 0.387, 7.777], [2.41, 7.219, 11.668], [7.001, 7.428, 10.783], [4.37, 0.228, 9.721], [3.476, 3.227, 13.308], [9.66, 3.036, 7.988], [7.277, 5.832, 10.366], [9.029, 7.041, 8.74], [10.364, 6.546, 6.208], [6.956, 3.012, 6.002], [6.589, 1.735, 8.663], [8.534, 3.008, 5.606], [9.867, 3.431, 6.413], [0.582, 1.459, 10.527], [6.553, 8.945, 11.33], [7.341, 9.453, 5.74], [5.977, 7.446, 24.561], [8.369, 9.195, 22.554], [3.169, 0.445, 24.508], [8.477, 1.607, 16.809], [5.648, 2.196, 22.75], [9.786, 0.442, 23.039], [5.976, 0.446, 24.561], [3.12, 9.196, 22.551], [0.597, 3.668, 18.849], [9.663, 3.804, 20.924], [4.607, 9.562, 18.822], [5.624, 0.818, 18.316], [3.195, 2.37, 20.358], [7.121, 9.195, 24.138], [2.169, 7.186, 19.855], [8.154, 2.267, 20.481], [4.535, 7.446, 23.034], [4.707, 5.76, 18.653], [3.3, 9.087, 20.231], [10.252, 0.436, 17.128], [9.452, 0.626, 20.906], [5.648, 5.695, 22.749], [3.119, 2.196, 22.552], [0.727, 0.442, 24.564], [3.119, 5.699, 22.552], [5.677, 8.424, 15.988], [8.417, 3.946, 24.513], [8.687, 5.551, 20.385], [1.872, 5.692, 24.139], [5.976, 3.946, 24.563], [0.397, 9.194, 22.751], [10.16, 7.459, 17.178], [7.122, 5.695, 24.139], [1.872, 2.193, 24.139], [7.262, 10.407, 17.523], [7.121, 2.194, 24.139], [0.727, 3.943, 24.567], [3.168, 3.945, 24.507], [1.671, 3.822, 17.209], [7.267, 4.05, 19.893], [8.369, 2.196, 22.555], [6.396, 4.707, 18.096], [3.866, 0.481, 20.876], [3.169, 7.446, 24.51], [9.785, 7.443, 23.039], [4.536, 3.946, 23.035], [1.538, 9.529, 19.086], [1.396, 1.801, 19.542], [1.026, 6.33, 11.854], [3.53, 5.72, 20.339], [0.397, 5.693, 22.752], [4.496, 7.528, 20.921], [2.114, 4.24, 20.012], [9.664, 7.292, 20.868], [0.396, 2.194, 22.754], [3.697, 2.73, 16.395], [4.426, 3.931, 20.943], [2.795, 7.986, 16.807], [0.729, 7.443, 24.564], [1.874, 9.192, 24.138], [9.785, 3.943, 23.04], [8.647, 2.26, 12.046], [8.418, 7.446, 24.514], [8.418, 0.444, 24.512], [6.767, 2.639, 17.565], [0.266, 7.565, 19.07], [4.536, 0.447, 23.036], [10.413, 0.331, 19.168], [5.647, 9.196, 22.748], [6.826, 5.992, 16.596], [8.369, 5.697, 22.554], [7.511, 6.483, 19.031], [4.437, 6.706, 16.389], [6.647, 1.052, 20.06], [7.583, 1.22, 15.026], [9.356, 9.08, 18.994], [8.072, 8.063, 16.945], [10.002, 8.448, 12.468], [8.196, 9.068, 15.002], [2.088, 1.68, 15.858], [6.013, 8.884, 12.833], [10.316, 1.5, 14.419], [0.546, 3.45, 15.017], [4.853, 4.396, 16.455], [10.22, 5.506, 19.014], [5.784, 10.319, 14.567], [4.073, 2.307, 18.511], [9.359, 2.207, 18.786], [7.003, 3.614, 14.278], [7.133, 8.896, 20.388], [9.487, 10.23, 13.653], [1.47, 10.44, 12.517], [2.156, 10.086, 16.578], [9.152, 3.391, 16.204]]}, "structure_after_r2SCAN": {"cell_angstrom": [10.5, 10.5, 30.0], "elements": "Si Si O O Si O Si O O O O O Si O O O Si O O O O Si O O Si O O O O O Si O O O O O O Si O O Si O O O Si O O O O O O Si O Si O O O Si O Si Si O Si Si Si Si Si O Si O Si O O O O Hf O Hf O O Hf O O Hf Hf Hf O Hf Hf O Hf O O O O O O O O Hf Hf O O O Hf Hf O Hf O O O O O Hf O O Hf Hf O O O Hf O O O O O Hf O O O Hf Hf O O O O Hf Hf Hf O O O O Th O O O Th O O O O O Th O O Th O O Ba Ba Th O Th O", "tags": "1110110010101001010011110011100110001110111001110010000001111010000001102221222211111211211112222121222122122211211222111121112111222122112121211111111111111111111111", "positions_angstrom": [[9.241, 3.838, 11.679], [1.832, 1.153, 11.39], [2.259, 2.484, 12.236], [8.092, 8.083, 7.9], [0.174, 2.625, 9.299], [9.808, 4.35, 13.059], [3.524, 4.917, 7.926], [3.116, 3.634, 6.982], [2.679, 8.079, 13.06], [4.098, 6.416, 5.434], [4.157, 4.288, 12.108], [0.769, 2.7, 6.005], [0.134, 7.739, 11.296], [2.774, 8.664, 6.404], [2.64, 6.227, 7.567], [7.667, 1.668, 9.825], [5.498, 5.743, 6.066], [10.202, 3.777, 10.358], [1.29, 6.825, 5.478], [4.812, 10.078, 5.998], [3.699, 6.64, 11.101], [4.237, 5.15, 10.742], [3.361, 10.221, 14.305], [1.556, 8.405, 10.684], [6.309, 0.128, 6.192], [5.06, 5.32, 7.573], [6.104, 1.437, 12.226], [2.559, 4.155, 14.316], [3.38, 4.566, 9.5], [6.863, 2.955, 7.636], [2.055, 2.389, 6.961], [5.099, 1.686, 9.344], [0.994, 9.493, 14.741], [10.346, 6.828, 7.819], [1.585, 2.335, 8.519], [8.13, 5.674, 8.914], [3.198, 0.602, 10.745], [7.442, 1.276, 11.399], [4.401, 2.542, 14.084], [6.619, 6.899, 6.01], [2.117, 9.534, 13.577], [5.469, 9.664, 10.233], [9.546, 7.526, 10.153], [3.594, 10.123, 8.433], [2.75, 7.057, 6.173], [7.997, 4.919, 11.402], [5.762, 5.226, 10.264], [4.445, 1.171, 16.283], [6.418, 1.572, 5.433], [9.166, 7.465, 5.578], [7.791, 10.124, 11.49], [3.431, 10.082, 6.827], [10.021, 4.987, 6.068], [7.791, 7.989, 6.293], [2.642, 0.963, 6.463], [6.151, 4.342, 5.459], [6.517, 0.387, 7.777], [2.364, 7.336, 11.633], [6.986, 7.468, 10.769], [4.372, 0.253, 9.707], [3.324, 3.319, 13.139], [9.66, 3.036, 7.988], [7.228, 5.881, 10.325], [9.029, 7.041, 8.74], [10.364, 6.546, 6.208], [6.956, 3.012, 6.002], [6.589, 1.735, 8.663], [8.534, 3.008, 5.606], [9.867, 3.431, 6.413], [0.509, 1.414, 10.444], [6.503, 8.978, 11.325], [7.341, 9.453, 5.74], [5.672, 8.026, 24.283], [8.065, 9.775, 22.276], [2.865, 1.025, 24.231], [8.012, 2.034, 16.629], [5.343, 2.776, 22.472], [9.481, 1.022, 22.761], [5.672, 1.026, 24.283], [2.815, 9.777, 22.274], [0.191, 4.208, 18.741], [9.343, 4.37, 20.662], [4.027, 10.124, 18.469], [5.28, 1.326, 18.226], [2.869, 2.933, 20.085], [6.816, 9.775, 23.861], [1.814, 7.757, 19.69], [7.852, 2.802, 20.226], [4.23, 8.026, 22.756], [4.334, 6.216, 18.331], [2.914, 9.615, 20.046], [9.754, 0.984, 16.812], [9.174, 1.184, 20.612], [5.343, 6.275, 22.471], [2.814, 2.777, 22.274], [0.423, 1.022, 24.287], [2.814, 6.279, 22.274], [5.326, 8.796, 15.887], [8.113, 4.527, 24.235], [8.329, 6.12, 20.124], [1.568, 6.273, 23.861], [5.672, 4.527, 24.285], [0.093, 9.774, 22.473], [9.751, 7.943, 16.943], [6.817, 6.275, 23.862], [1.568, 2.773, 23.861], [6.872, 10.836, 17.426], [6.817, 2.775, 23.862], [0.422, 4.524, 24.289], [2.863, 4.525, 24.23], [1.031, 4.344, 17.02], [6.965, 4.577, 19.624], [8.064, 2.777, 22.277], [6.012, 5.169, 17.859], [3.62, 1.041, 20.594], [2.864, 8.026, 24.232], [9.48, 8.023, 22.762], [4.231, 4.527, 22.757], [1.228, 10.053, 18.785], [1.063, 2.334, 19.353], [1.017, 6.403, 11.806], [3.21, 6.277, 20.03], [0.092, 6.274, 22.475], [4.186, 8.106, 20.628], [1.803, 4.799, 19.77], [9.317, 7.859, 20.608], [0.092, 2.774, 22.476], [3.586, 3.005, 16.06], [4.121, 4.504, 20.662], [2.57, 8.129, 16.685], [0.424, 8.023, 24.286], [1.569, 9.772, 23.86], [9.48, 4.523, 22.762], [8.552, 2.344, 11.999], [8.113, 8.026, 24.236], [8.113, 1.024, 24.234], [6.345, 3.057, 17.432], [-0.067, 8.112, 18.796], [4.232, 1.027, 22.758], [10.103, 0.883, 18.82], [5.342, 9.776, 22.471], [6.528, 6.371, 16.328], [8.064, 6.278, 22.276], [7.105, 7.038, 18.806], [4.15, 6.985, 15.884], [6.345, 1.554, 19.919], [7.331, 1.583, 14.806], [9.071, 9.625, 18.75], [7.633, 8.457, 16.812], [9.973, 8.51, 12.498], [7.8, 9.409, 14.83], [1.912, 1.967, 15.982], [5.793, 8.9, 12.749], [10.383, 1.68, 14.016], [0.289, 3.547, 14.991], [4.6, 4.742, 16.208], [9.85, 6.073, 18.797], [5.672, 10.616, 14.312], [3.749, 2.78, 18.253], [9.019, 2.757, 18.526], [6.882, 4.001, 13.973], [6.88, 9.459, 20.155], [9.511, 10.31, 13.768], [1.423, 10.472, 12.435], [2.405, 10.324, 16.57], [8.686, 3.738, 15.826]]}, "run_times": ["melt and quench of 2 cells with the learned potential PET-MAD, 64 runs (166 atoms): 2,287 to 4,981 s each on 4 vCPUs (AMD EPYC, Intel Xeon).", "r²SCAN relaxation, 128 runs (166 atoms): 161 to 1,592 s each on 16 vCPUs (AMD EPYC, Intel Xeon).", "HSE06 single point, 4 runs (166 atoms): 442 to 631 s each on 16 vCPUs (AMD EPYC)."]}